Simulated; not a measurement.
{"formula": "YScMg2Pd4", "space_group": "R-3m", "property": "optical response and colour of a metal", "method": {"name": "r²SCAN", "program": "dft", "known_error": "In our tests on 21 metals, its reflectance near 633 nm missed the measured one by 4 percentage points in the median, but by 19 to 28 in copper, TiN and AuAl₂, and in an earlier test by 38 in VN."}, "notes": ["The spectrum is that of independent particles, without local fields or spin–orbit coupling. The free electrons' damping isn't calculated, but taken as 0.1 eV. The transitions between bands are smeared by 0.1 eV, and their lifetimes, which would smooth peaks and dips, are left out.", "A reflectance is a flat surface's at normal incidence, and the colour is that of its mirror reflection in daylight. They and ε are means over polarisations. The film is free-standing and has that mean ε, and the sunlight is AM1.5G. The sphere is far smaller than the wavelength, and a value for a range is a mean over photon energy. The dip is the lowest clear local minimum from 390 to 750 nm, and its place is only rough.", "The lowest plasmon is taken as the first energy at which ε₁ rises through zero with an ε₂ under 2, or under 5 if that zero is sharp. The strongest peak of energy loss can lie far higher. Over 8 eV ε₁ often grazes zero, so the plasmon can be many eV wide, and another zero could have counted. Its energy hasn't been tested against measurement."], "structure": {"cell": {"a": 4.631, "c": 23.171}, "sites": [["Y", "3a", 0, 0, 0], ["Sc", "3b", 0, 0, 0.5], ["Mg", "6c", 0, 0, 0.2471], ["Pd", "6c", 0, 0, 0.1275], ["Pd", "6c", 0, 0, 0.382]], "relaxed_in": "r²SCAN", "starting_structure": "a calculated one from the Alexandria database"}, "values": {"unscreened_plasma_energy_of_free_electrons_eV": 6.02, "least_unscreened_plasma_energy_over_polarisations_eV": 5.74, "polarisation_of_plasmon_and_onset": "none, as they are those of the mean ε", "lowest_plasmon_eV": 11.88, "interband_onset_eV": null, "reflectance_percent": {"450 nm": 36, "550 nm": 50, "633 nm": 49, "650 nm": 54}, "permittivity_at_633_nm": {"ε1": -3.2, "ε2": 6.1}, "dip_in_reflectance": {"wavelength_nm": 400, "reflectance_percent": 32}, "interband_ε2": {"0.5 eV": 91, "0.75 eV": 23, "1 eV": 8.6, "1.25 eV": 4.4, "1.5 eV": 2.9, "2 eV": 6.4, "3 eV": 6.4, "5 eV": 6.9}, "plasmonic_quality_−ε1/ε2_at_633_nm": 0.53, "colour_CIELAB": {"L*": 75, "a*": -4, "b*": 14, "C*": 14}, "sunlight_absorbed_by_an_opaque_piece_percent": 30, "daylight_through_a_10_nm_film_percent": 48, "width_of_hyperbolic_range_eV": 0.0, "absorption_of_a_small_sphere_in_water_um2_per_um3": {"400 to 700 nm": 34, "700 to 1350 nm": 3.4}, "mean_interband_ε2_from_800_to_2500_nm": 18}, "ground_state": {"method": "r²SCAN", "program": "dft", "energy_above_hull_meV_per_atom": 20, "magnetic_order": "none"}, "notes_on_the_results": {"notes": ["The free electrons' plasma energy is 6.02 eV (6.1 across c and 5.7 along c). The mean ε₁ first rises through zero at 2.80 eV, but with an ε₂ of 6.5 that is too damped to count as a plasmon. The lowest zero that is sharp, or has little loss, is the plasmon at 11.88 eV.", "Up to 8 eV, the mean ε₂ of the transitions between bands has local peaks of 7.9 at 2.2 eV and 9.5 at 4.0 eV. It is already over 1 at 0.3 eV, the lowest energy that is looked at, so no onset is given. A clear window, in which it stays under 1 just above the plasmon, is looked for only where the plasmon lies under 5 eV.", "At 633 nm, depending on the polarisation, it reflects 50% across c and 47% along c, a contrast of 3 points.", "Between 0.5 and 5 eV, a small sphere of it in water absorbs with its most prominent peak at 1.88 eV, where its cross-section for each volume is 42 μm² per μm³ and ε is −4.6 + 4.5i. By 5 eV that cross-section has risen further, to 66. The sphere's plasmon needs ε₁ near −3.5 and a small ε₂.", "From 2.69 eV to 2.83 eV, ε₁ is negative for one polarisation and positive for another. But to count as hyperbolic it has to be larger in size than ε₂ in both, and no such range is 0.05 eV wide. Within that stretch it comes nearest at 2.77 eV, where ε is −0.33 + 6.3i across c and 0.32 + 6.8i along c."]}, "run_times": {"this_property": ["r²SCAN single point with independent-particle optics (8 atoms, 500 k-points, 132 bands, k·p interpolation between the k-points): 76 s on 4 vCPUs (AMD EPYC)."]}}